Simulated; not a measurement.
{"formula": "HfFe5", "space_group": "F-43m", "property": "relaxed structure and formation energy", "method": {"name": "r²SCAN", "program": "dft", "known_error": "On magnetic metals in our tests, it missed measured formation enthalpies by 0.08 eV per atom and volumes by 2% on average. Its competing phases and elements may have used any of our builds. Put on one zero, their energies agreed within 0.13 meV per atom in nine of ten, but about one magnetic run in fifty ended in another state."}, "notes": ["A learned potential took the relaxation's first steps, and DFT finished it. No distortion of lower symmetry was looked for, except any that an order of spins or orbitals brings, so the crystal may be unstable against one.", "The values with spin–orbit coupling rest on a further run, with no atom moved and the spins started along c. All the others leave it out.", "The hull is built from a list of measured and predicted phases of these elements, in the same method. Most of those were relaxed by a learned potential and then loosely by DFT, which in a few left the potential's cell as it was.", "In our tests the cohesive energies of 22 transition metals missed by 0.4 eV per atom on average, and a compound carries its elements' errors in proportion.", "The states at the Fermi level are averaged over about 0.1 eV.", "A label such as Fe1 counts that element's sites, in the structure's order.", "Our list of phases has no other structure of this formula, so none was compared.", "r²SCAN puts the magnetic metals Cr, Fe and Co too low in energy beside many of their compounds, so one that has been made can seem unstable, most of all where that element is among its competing phases. In our tests, the formation energies of CoSb, Co₂P, Zr₂Co, HfCo₂, FeGe, FeSi and Cr₃Si lay about 0.1 to 0.2 eV per atom above measured ones, but those of Pt's alloys with Cr or Fe (CrPt₃, FePt, FePt₃ and Fe₃Pt) lay about as far below.", "r²SCAN can give a metal moments that are too large, or that the real one lacks, and can choose the wrong order."], "structure": {"cell": {"a": 6.84}, "sites": [["Hf", "4a", 0, 0, 0], ["Fe", "4c", 0.25, 0.25, 0.25], ["Fe", "16e", 0.6246, 0.6246, 0.6246]], "relaxed_in": "r²SCAN", "before_relaxation": {"source": "a calculated one from the Open Quantum Materials Database", "space_group": "F-43m", "cell": {"a": 6.767}, "sites": [["Hf", "4a", 0, 0, 0], ["Fe", "4c", 0.25, 0.25, 0.25], ["Fe", "16e", 0.6243, 0.6243, 0.6243]]}}, "values": {"formation_energy_eV_per_atom": -0.133, "energy_above_hull_meV_per_atom": 0, "cohesive_energy_eV_per_atom": 5.08, "band_gap_eV": 0.0, "states_at_fermi_level_per_eV_per_atom": 0.38, "unenhanced_sommerfeld_coefficient_mJ_per_K2_per_mol_of_atoms": 0.9, "density_g_per_cm3": 9.5, "volume_Å3_per_atom": 13.33, "magnetic_order": "ferrimagnetic", "kind_of_order_is_decided_in_this_method": true, "net_moment_μB_per_formula_unit": 11.72, "formation_energy_with_spin_orbit_eV_per_atom": -0.135, "band_gap_with_spin_orbit_eV": 0.0, "states_at_fermi_level_with_spin_orbit_per_eV_per_atom": 0.38, "dimensions_of_bonding": 3, "is_polar": false, "nearest_neighbours_Å": {"Fe–Fe": 2.41, "Hf–Fe": 2.84}, "neighbours": {"Hf": "16 Fe (12 at 2.84 and 4 at 2.96 Å)", "Fe1": "12 Fe at 2.83 Å and 4 Hf at 2.96 Å", "Fe2": "9 Fe (3 at 2.41, 3 at 2.43 and 3 at 2.83 Å) and 3 Hf at 2.84 Å [icosahedron]"}, "lowest_mixture_of_other_formulas": [{"formula": "HfFe2", "space_group": "Fd-3m", "share_of_atoms": 0.5, "formation_energy_eV_per_atom": -0.256, "structure_is_from": "the Materials Project"}, {"formula": "Fe", "share_of_atoms": 0.5}], "energy_above_that_mixture_meV_per_atom": -5}, "notes_on_the_results": {"notes": ["The formation energy is relative to hcp Hf and ferromagnetic bcc Fe.", "The relaxed crystal is itself among the listed phases, one built by analogy."]}, "run_times": {"relaxation_and_ground_state": ["The learned potential PET-OMat, first guess at the structure, which DFT may not use (6 atoms): 11 s on 4 vCPUs (Intel Xeon).", "r²SCAN single point, 3 runs (6 atoms, spin-polarised): from 13 s (5×5×5 k-mesh) to 21 s (432 k-points, light settings) on 4 vCPUs (AMD EPYC), summing to 54 s.", "r²SCAN relaxation (6 atoms, 8×8×8 k-mesh, spin-polarised, 6 steps): 17 s on 4 vCPUs (AMD EPYC).", "r²SCAN relaxation, 2 runs (spin-polarised, 6 steps): 14 s (6 atoms, 8×8×8 k-mesh) and 17 s (12 atoms, 256 k-points) on 16 vCPUs (AMD EPYC).", "r²SCAN single point, 10 runs: from 6 s (6 atoms, 432 k-points, light settings) to 26 s (12 atoms, 216 k-points, spin-polarised, light settings) on 4 vCPUs (AMD EPYC), summing to 2.7 min.", "r²SCAN single point, 3 runs (12 atoms, spin-polarised): from 11 s (216 k-points, light settings) to 19 s (578 k-points) on 16 vCPUs (AMD EPYC), summing to 48 s.", "r²SCAN single point with band energies (6 atoms, 10×10×10 k-mesh, bands at 108 k-points, spin-polarised): 28 s on 4 vCPUs (AMD EPYC).", "r²SCAN single point with density of states (6 atoms, 6×6×6 k-mesh, 12×12×12 k-mesh for the density of states, spin-polarised): 17 s on 4 vCPUs (AMD EPYC).", "r²SCAN+SOC single point with density of states (6 atoms, 6×6×6 k-mesh, 12×12×12 k-mesh for the density of states): 25 s on 16 vCPUs (AMD EPYC).", "Together these used 47 vCPU-minutes."]}}